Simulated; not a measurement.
{"formula": "NbMoSi", "space_group": "Pnma", "property": "plasma frequency and Fermi velocity", "method": {"name": "r²SCAN", "program": "The DFT code and BoltzTraP2 26.3.1", "known_error": "In our tests on 28 metals, its plasma frequencies missed the measured ones by 13% in the median and were mostly too high, most of all in the magnets Fe and FeSn, at 1.7 and 2.6 times the measured."}, "notes": ["BoltzTraP2 interpolated the bands from 3580 irreducible k-points. The sums over the Fermi surface are at 300 K, without spin–orbit coupling. The plasma frequency is Drude's, unscreened. All electrons are taken to have one mean free path λ, which isn't calculated. Correlations that make electrons heavier are left out."], "structure": {"cell": {"a": 6.788, "b": 3.393, "c": 8.066}, "sites": [["Nb", "4c", 0.0389, 0.25, 0.1635], ["Mo", "4c", 0.137, 0.25, 0.5627], ["Si", "4c", 0.2555, 0.25, 0.8593]], "relaxed_in": "r²SCAN", "starting_structure": "a calculated one from the Open Quantum Materials Database"}, "values": {"plasma_frequency_eV": 3.8, "rms_fermi_velocity_1e5_m_per_s": 3.52, "resistivity_times_mean_free_path_1e-16_ohm_m2": 13.0, "lowest_plasma_frequency_eV": 3.27, "highest_plasma_frequency_eV": 4.48, "resistivity_times_mean_free_path_along_best_axis_1e-16_ohm_m2": 9.6, "resistivity_times_mean_free_path_along_worst_axis_1e-16_ohm_m2": 17.8}, "ground_state": {"method": "r²SCAN", "program": "dft", "energy_above_hull_meV_per_atom": 56, "magnetic_order": "none"}, "notes_on_the_results": {"notes": ["The plasma frequency is 4.48 eV along a, 3.53 along c and 3.27 along b, with a root mean square of 3.80. On their own k-mesh, these sums have 0.69 states per eV and atom at the Fermi level.", "The resistivity times λ is 9.60 × 10⁻¹⁶ Ω m² along a, 14.1 along c and 17.8 along b, with a harmonic mean of 13.0.", "The remaining notes are on the crystal's structure and ground state.", "The crystal lies 56 meV per atom above another structure of this formula, one from OQMD in space group P-62m."]}, "run_times": {"this_property": ["r²SCAN single point with band energies, 12 runs (12 atoms, 240 k-points): from 9 s (bands at 84 k-points) to 37 s (bands at 1,194 k-points) on 16 vCPUs, summing to 3.8 min.", "BoltzTraP2, band interpolation and Boltzmann transport, 4 runs (12 atoms, 9 bands): from 4 s (196 irreducible k-points) to 11 s (1,308 irreducible k-points) on 4 vCPUs (Intel Xeon), summing to 24 s.", "BoltzTraP2, band interpolation and Boltzmann transport (12 atoms, 9 bands, 3,580 irreducible k-points): 39 s on 32 vCPUs (Intel Xeon).", "Together these used 83 vCPU-minutes."]}}